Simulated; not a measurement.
{"series": "Zn in place of Cd at the dislocations of CdTe", "what_changes": "the dislocation", "about": "These values are gathered from the members' own records, and the series may have further members that aren't given here. A pair of members is compared in the methods that have both. The methods disagree on it if two put it in opposite orders, each by more than any stated margin, and it's otherwise too close to tell if one is within that margin. Signs are counted likewise. A percentage is null where the mean size is within the margin. Agreement between methods doesn't show that they're right.", "quantities": [{"quantity": "the binding energy at the best place found, with the Fermi level at mid-gap unless a note says otherwise, in eV (positive for attraction)", "methods_and_checks": ["Plane-wave PAW DFT, on periodic arrays of dislocations 1 to 4 nm apart. r²SCAN relaxed the structures, and the other methods are single points. This kind of calculation missed its small check against measurements. In Si, r²SCAN binds neutral O 44% and neutral B 90% more strongly than measured, and neutral Au 53% more weakly, though measurements average over sites. A weaker check of sites, mostly against images of nitride alloys, passed with 9 of 10: in eight cases in GaN, AlN and diamond (four from one experiment) r²SCAN puts the solute on the observed side of the core, as its size alone would, and in GaN it picks the dislocation that gathers more Al, but not the one that gathers more Mg. Binding energies in other hosts, and the charge levels, are unchecked."], "members": [{"member": "30° Shockley partial (Cd core)", "r²SCAN": 0.07, "HSE06": 0.07, "dielectric-dependent r²SCAN hybrid": 0.07}, {"member": "30° Shockley partial (Te core)", "note": "Its Fermi level is 57% of the way up the gap.", "r²SCAN": 0.03, "HSE06": 0.03, "dielectric-dependent r²SCAN hybrid": 0.03}, {"member": "Frank partial of interstitial type (Cd core)", "note": "Its Fermi level is 65% of the way up the gap.", "r²SCAN": 0.18, "HSE06": 0.18, "dielectric-dependent r²SCAN hybrid": 0.19}, {"member": "Frank partial of interstitial type (Te core)", "r²SCAN": 0.2, "HSE06": 0.19, "dielectric-dependent r²SCAN hybrid": 0.2}, {"member": "perfect screw dislocation (shuffle set)", "note": "Its record lists doubts.", "r²SCAN": -0.02, "HSE06": 0.01, "dielectric-dependent r²SCAN hybrid": 0.02}], "agreement": {"margin": 0.03, "all methods": {"on_each_member's_sign": {"agree": 3, "disagree": 0, "too_close_to_tell": 2}, "on_each_pair's_order": {"agree": 8, "disagree": 0, "too_close_to_tell": 2}}, "HSE06 against r²SCAN": {"on_each_member's_sign": {"agree": 3, "disagree": 0, "too_close_to_tell": 2}, "on_each_pair's_order": {"agree": 8, "disagree": 0, "too_close_to_tell": 2}, "mean_difference": 0.004, "mean_absolute_difference_as_percent_of_the_mean_size": 8.0, "mean_absolute_difference_in_changes_between_members_as_percent_of_their_mean_size": 13.6}, "dielectric-dependent r²SCAN hybrid against r²SCAN": {"on_each_member's_sign": {"agree": 3, "disagree": 0, "too_close_to_tell": 2}, "on_each_pair's_order": {"agree": 8, "disagree": 0, "too_close_to_tell": 2}, "mean_difference": 0.01, "mean_absolute_difference_as_percent_of_the_mean_size": 10.0, "mean_absolute_difference_in_changes_between_members_as_percent_of_their_mean_size": 15.3}}}]}